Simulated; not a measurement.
{"formula": "CuAu6Sn", "space_group": "P4/mmm", "property": "optical response and colour of a metal", "method": {"name": "r²SCAN", "program": "dft", "known_error": "In our tests on 21 metals, its reflectance near 633 nm missed the measured one by 4 percentage points in the median, but by 19 to 28 in copper, TiN and AuAl₂, and in an earlier test by 38 in VN."}, "notes": ["The spectrum is that of independent particles, without local fields or spin–orbit coupling. The free electrons' damping isn't calculated, but taken as 0.1 eV. The transitions between bands are smeared by 0.1 eV, and their lifetimes, which would smooth peaks and dips, are left out.", "A reflectance is a flat surface's at normal incidence, and the colour is that of its mirror reflection in daylight. They and ε are means over polarisations. The film is free-standing and has that mean ε, and the sunlight is AM1.5G. The sphere is far smaller than the wavelength, and a value for a range is a mean over photon energy.", "r²SCAN puts the filled d bands of Au too high, so any transitions from them begin too low, in a true metal by some tenths of an eV.", "The lowest plasmon is taken as the first energy at which ε₁ rises through zero with an ε₂ under 2, or under 5 if that zero is sharp."], "values": {"unscreened_plasma_energy_of_free_electrons_eV": 6.99, "polarisation_of_plasmon_and_onset": "none, as they are those of the mean ε", "lowest_plasmon_eV": null, "interband_onset_eV": null, "reflectance_percent": {"450 nm": 56, "550 nm": 65, "633 nm": 67, "650 nm": 68}, "permittivity_at_633_nm": {"ε1": -10, "ε2": 13}, "interband_ε2": {"0.5 eV": 122, "0.75 eV": 46, "1 eV": 22, "1.25 eV": 13, "1.5 eV": 11, "2 eV": 12, "3 eV": 8.5, "5 eV": 5.7}, "plasmonic_quality_−ε1/ε2_at_633_nm": 0.81, "colour_CIELAB": {"L*": 84, "a*": 0, "b*": 7, "C*": 7}, "sunlight_absorbed_by_an_opaque_piece_percent": 25, "daylight_through_a_10_nm_film_percent": 32, "width_of_hyperbolic_range_eV": 0.0, "absorption_of_a_small_sphere_in_water_um2_per_um3": {"400 to 700 nm": 23, "700 to 1350 nm": 2.9}, "mean_interband_ε2_from_800_to_2500_nm": 34}, "structure": {"cell": {"a": 4.168, "c": 8.084}, "sites": [["Cu", "1a", 0, 0, 0], ["Au", "1c", 0.5, 0.5, 0], ["Au", "1d", 0.5, 0.5, 0.5], ["Au", "4i", 0, 0.5, 0.2333], ["Sn", "1b", 0, 0, 0.5]], "relaxed_in": "r²SCAN", "starting_structure": "a calculated one from the Alexandria database"}, "ground_state": {"method": "r²SCAN", "program": "dft", "energy_above_hull_meV_per_atom": 67, "magnetic_order": "none"}, "notes_on_the_results": {"notes": ["The mean ε₁ first rises through zero at 9.39 eV, but with an ε₂ of 2.7 that is too damped to count as a plasmon. With such a loss a zero counts only if its width is under a fifth of its energy, and this one's width is more than that energy. The mean ε has no plasmon up to 23 eV.", "The mean ε₂ of the transitions between bands is already over 1 at 0.3 eV, the lowest energy that is looked at, so no onset is given.", "At 633 nm, depending on the polarisation, it reflects 65% across c and 70% along c, a contrast of 5 points.", "The absorption of a small sphere of it in water has no strong, clear peak between 0.5 and 5 eV, but rises to 78 μm² per μm³ by 5 eV. The sphere's plasmon needs ε₁ near −3.5 and a small ε₂."]}, "run_times": {"this_property": ["r²SCAN single point with independent-particle optics (8 atoms, 432 k-points, 118 bands, k·p interpolation between the k-points): 1.8 min on 4 vCPUs (Intel Xeon)."]}}